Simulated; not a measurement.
{"formula": "WMnAs2", "space_group": "Pmn2_1", "property": "magnetic ground state among collinear orders", "method": {"name": "r²SCAN", "program": "dft", "known_error": "On metals of V to Ni other than oxides and halides in our tests, it told rightly whether a magnet has a net moment or is an antiferromagnet in 82 of 96, made strong magnets' net moments 14% too large on average, and gave moments to 13 of 22 that have no magnetic order. Its competing phases and elements may have used any of our builds. Put on one zero, their energies agreed within 0.13 meV per atom in nine of ten, but about one magnetic run in fifty ended in another state."}, "notes": ["The moments are spins alone, and a site's is that within a sphere whose radius is about 0.4 of its atom's shortest bond.", "A label such as As1 counts that element's sites, in the structure's order.", "The values with spin–orbit coupling rest on a further run, with no atom moved and the spins started along c. All the others leave it out.", "Moments that are too large can reverse the polarisation's sign, as they do in iron.", "In our tests r²SCAN made most magnetic metals' net moments too large, a few by over half. A weak moment can be several times too large, and even a large one may not be real."], "caution": "Some of these results are doubtful; see the notes after them.", "values": {"magnetic_order": "ferromagnetic", "kind_of_order_is_decided_in_this_method": true, "net_moment_μB_per_formula_unit": 3.09, "magnetisation_T": 0.56, "site_moments_μB": {"W": -0.09, "Mn": 3.36, "As1": -0.08, "As2": -0.08}, "spin_polarisation_at_fermi_level_percent": -4, "with_spin_orbit": {"sizes_of_spin_moments_μB": {"Mn": 3.36}, "net_spin_moment_μB_per_formula_unit": 3.11}, "without_it_on_the_same_k_points": {"sizes_of_spin_moments_μB": {"Mn": 3.36}, "net_spin_moment_μB_per_formula_unit": 3.11}, "list_of_orders": [{"order": "parallel spins", "energy_meV_per_magnetic_atom": 0}, {"order": "spins opposed in half of the Mn–Mn pairs at 3.40 Å, 1/4 at 4.66 Å, 1/4 at 4.70 Å and none at 5.96 Å", "energy_meV_per_magnetic_atom": 102}, {"order": "spins opposed in none of the Mn–Mn pairs at 3.40 Å, none at 4.66 Å, all at 4.70 Å and all at 5.96 Å", "energy_meV_per_magnetic_atom": 139}, {"order": "spins opposed in none of the Mn–Mn pairs at 3.40 Å, half at 4.66 Å, half at 4.70 Å and all at 5.96 Å", "energy_meV_per_magnetic_atom": 143}, {"order": "spins opposed in all of the Mn–Mn pairs at 3.40 Å, half at 4.66 Å, half at 4.70 Å and none at 5.96 Å", "energy_meV_per_magnetic_atom": 144}]}, "structure": {"cell": {"a": 3.401, "b": 5.956, "c": 6.367}, "sites": [["W", "2a", 0, 0.2474, 0], ["Mn", "2a", 0, 0.747, 0.1195], ["As", "2a", 0, 0.0517, 0.3842], ["As", "2a", 0, 0.5498, 0.7332]], "relaxed_in": "r²SCAN", "starting_structure": "a calculated one from the Open Quantum Materials Database"}, "ground_state": {"method": "r²SCAN", "program": "dft", "energy_above_hull_meV_per_atom": 83}, "notes_on_the_results": {"notes": ["By their coarse meshes of k-points, the list's energies can be several meV off.", "The polarisation is averaged over about 0.1 eV, and is negative since it favours the minority spin.", "This is the lowest state found from 11 collinear starts. The list's distances and energies, per Mn, are from rougher runs with fewer k-points, on the structure relaxed from parallel spins. With the two compared states relaxed and with the full k-points, the best other state of short period (spins opposed in all of the pairs at 3.40 Å, half at 4.66 Å, half at 4.70 Å and none at 5.96 Å) lies 129 meV per Mn higher. An order that turns over less often, as with two layers up and two down, or unevenly, as with one spin in four, lies closer to parallel spins, at +93 meV per Mn with the full k-points, but isn't counted as the best other state. The list leaves out further states, from +154 up."]}}